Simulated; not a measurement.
{"formula": "ZnHfN2", "space_group": "I-42d", "property": "dielectric response", "method": {"name": "r²SCAN perturbation theory, at 0 K", "program": "dft", "known_error": "In our tests against measurements, in r²SCAN, electronic permittivities over 5, in transition metals' compounds, were typically 16% too high (12 crystals), and static ones under 20 in those compounds were 13% off (10, mostly measured at room temperature)."}, "notes": ["The indices and the reflectance, at normal incidence, hold well below the gap and above the vibrations, and the polarisability is by Clausius and Mossotti's relation. A single permittivity is a mean over directions, and the single index and the reflectance follow from the mean electronic permittivity. The principal indices are listed lowest first, and the birefringence is their spread.", "Tensors have x along a and y in the plane of a and b, and a Born tensor is that of the atom at its site's listed position, with a row for each direction of the field.", "The listed frequencies are harmonic, at Γ and transverse, with each degenerate set given once. Stability away from Γ wasn't calculated.", "The static permittivity is for a cell that keeps its shape, so it leaves out any part from a piezoelectric strain.", "The values leave out spin–orbit coupling.", "The remaining notes are on the crystal's structure and ground state.", "The gap in r²SCAN is typically 20 to 30% too narrow, by our tests."], "caution": "Some of these results are doubtful; see the notes after them.", "values": {"static_permittivity": 11.4, "electronic_permittivity": 6.26, "ionic_permittivity": 5.11, "refractive_index": 2.5, "principal_refractive_indices": [2.483, 2.483, 2.543], "birefringence": 0.06, "reflectance_below_the_gap": 0.184, "electronic_polarisability_Å3_per_formula_unit": 8.17, "static_permittivity_tensor": [[11.2, 0, 0], [0, 11.2, 0], [0, 0, 11.8]], "electronic_permittivity_tensor": [[6.16, 0, 0], [0, 6.16, 0], [0, 0, 6.46]], "born_charges_e": [{"site": "Zn", "mean": 2.01, "tensor": [[2.05, 0.05, 0], [-0.05, 2.05, 0], [0, 0, 1.91]]}, {"site": "Hf", "mean": 3.68, "tensor": [[3.48, 0.02, 0], [-0.02, 3.48, 0], [0, 0, 4.09]]}, {"site": "N", "mean": -2.84, "tensor": [[-2.71, 0, 0], [0, -2.82, 0.84], [0, 0.98, -3.0]]}], "infrared_active_frequencies_cm-1": [137, 150, 159, 201, 400, 430, 505, 579, 608], "permittivity_that_each_adds": [0.01, 0.13, 0.18, 0.26, 0.89, 0.73, 0.56, 1.43, 0.93], "other_optical_frequencies_cm-1": [159, 232, 512, 579, 622, 753], "highest_polar_longitudinal_frequency_cm-1": 749}, "structure": {"cell": {"a": 4.701, "c": 9.727}, "sites": [["Zn", "4a", 0, 0, 0], ["Hf", "4b", 0, 0, 0.5], ["N", "8d", 0.2535, 0.25, 0.125]], "relaxed_in": "r²SCAN", "starting_structure": "a calculated one from the Alexandria database"}, "ground_state": {"method": "r²SCAN", "program": "dft", "energy_above_hull_meV_per_atom": 86, "magnetic_order": "none"}, "notes_on_the_results": {"notes": ["The k-mesh may be coarse for the vibrations. It wasn't refined further, since a small error in their forces would change the static permittivity by under 4%.", "Of the 5.11 that the ions add to the mean permittivity, 1.43 comes from the vibration at 579 cm⁻¹ (kinetic energy 92% N), 0.93 from that at 608 cm⁻¹ (94% N) and 0.89 from that at 400 cm⁻¹ (93% N). The lowest vibration that adds 0.1 or more is at 150 cm⁻¹ (71% Zn and 26% Hf), and adds 0.13. The polar vibrations' mean frequency, weighted by what each adds and taken over inverse squares, is 368 cm⁻¹.", "The lowest optical vibration's kinetic energy is 61% Hf and 33% Zn, and the highest one's 100% N.", "The remaining notes are on the crystal's structure and ground state.", "The crystal lies 86 meV per atom above another structure of this formula, one from the Materials Project in space group P3m1."]}, "run_times": {"this_property": ["r²SCAN DFPT Γ-point phonons, permittivity and Born charges with their ground state (8 atoms, 75 k-points, further k-points of its own for the field's response): 52 s on 4 vCPUs (Intel Xeon)."]}}